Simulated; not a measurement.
{"formula": "Cs2Hg2GeBr4", "space_group": "I4/mmm", "property": "orbital make-up of the electronic states", "method": {"name": "r²SCAN+rVV10, with Löwdin's projections of the states", "program": "our DFT code", "known_error": "In our tests on 61 crystals, our DFT code and VASP agreed within 0.05 eV on a centre and 1 point on a share nine times in ten, but another choice of orbitals often changes a share by 10 to 60% of itself, and typically moves a centre by 0.1 eV, or by 0.3 for an early metal's d and 0.7 for a metal's p."}, "notes": ["Our DFT code projects the states on free atoms' orbitals, made orthogonal by Löwdin's method, and our own script averages over energy, so counts and shares are approximate.", "A shell's centre is the mean energy of the middle 80% of its filled states, over all its element's atoms, and its marks are the means around their 10% and 90% points. Its count includes its share of the bonds, so a formally empty shell has one too.", "Energies are from the valence-band top, and states are counted down to −17 eV. A shell may have gaps between its marks, so its centre is a mean and needn't be a level. Weight in a distant band can pull a mark far out, and the centre too.", "The shares of the highest filled and the lowest empty state are means over any states that are degenerate with them. Those within 0.3 eV can differ, since a flatter band nearby can outweigh that state.", "The empty d shell of Cs isn't projected on, so the other atoms' shares take in part of that weight.", "These states are calculated without spin–orbit coupling, which would split Br 4p, Cs 5p and Hg 5d, and could mix or swap the make-up of the band edges.", "The remaining notes are on the crystal's structure and ground state.", "With spin–orbit coupling a gap in r²SCAN+rVV10 is usually too narrow, so it needn't be nearer the real one than the gap without."], "caution": "Some of these results are doubtful; see the notes after them.", "values": {"filled_shells": {"Cs 5p": {"electrons_per_atom": 6.0, "centre_eV": -8.35, "lower_mark_eV": -8.6, "upper_mark_eV": -8.0}, "Hg 5d": {"electrons_per_atom": 10.0, "centre_eV": -6.41, "lower_mark_eV": -7.0, "upper_mark_eV": -6.1}, "Ge 4s": {"electrons_per_atom": 1.9, "centre_eV": -7.31, "lower_mark_eV": -9.7, "upper_mark_eV": -1.0}, "Ge 4p": {"electrons_per_atom": 2.1, "centre_eV": null, "lower_mark_eV": null, "upper_mark_eV": -1.7}, "Br 4p": {"electrons_per_atom": 5.6, "centre_eV": -2.74, "lower_mark_eV": -4.4, "upper_mark_eV": -1.9}}, "shares_within_0.3_eV_of_the_valence_band_top_percent": {"Br 4p": 32, "Ge 4s": 19, "Ge 4p": 3, "Hg 5d": 2, "the rest": 44}, "shares_within_0.3_eV_of_the_conduction_band_bottom_percent": {"Ge 4p": 57, "Br 4p": 11, "Ge 4s": 1, "Hg 5d": 1, "the rest": 30}, "shares_of_the_highest_filled_state_percent": {"Br 4p": 34, "Ge 4s": 21, "Hg 5d": 2, "the rest": 42}, "shares_of_the_lowest_empty_state_percent": {"Ge 4p": 65, "Br 4p": 9, "Hg 5d": 1, "the rest": 25}}, "structure": {"cell": {"a": 8.408, "c": 8.385}, "sites": [["Cs", "4d", 0, 0.5, 0.25], ["Hg", "4e", 0, 0, 0.329], ["Ge", "2a", 0, 0, 0], ["Br", "8h", 0.2332, 0.2332, 0]], "relaxed_in": "r²SCAN+rVV10", "starting_structure": "a calculated one from the Alexandria database"}, "ground_state": {"method": "r²SCAN+rVV10", "program": "our DFT code", "energy_above_hull_meV_per_atom": 33, "magnetic_order": "none"}, "notes_on_the_results": {"notes": ["Part of Ge 4p lies far down, among the s bands, which pull its lower mark down to −10.9 eV, and can pull its centre too, which comes out at −4.05 eV, so neither is given as a value.", "The highest energy at which Cs 5p holds most of the states is −7.98 eV, and the next band begins 0.40 eV above that.", "The rest of the states lies in shells that aren't named, such as most elements' outer s, or in no orbital, as between the atoms. At the valence-band top it is so large that the named shells are a poor description. Most metals' empty p shells aren't projected on, so their neighbours' counts and shares take in part of that weight.", "The remaining notes are on the crystal's structure and ground state.", "In r²SCAN+rVV10, a gap as narrow as this crystal's is often half the real one, or less."]}, "run_times": {"this_property": ["Our DFT code, r²SCAN+rVV10 single point with density of states (9 atoms, 5×5×5 k-mesh, 10×10×10 k-mesh for the density of states): 76 s on 16 vCPUs (Intel Xeon)."]}}